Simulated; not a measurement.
{"material": "amorphous SiO₂/largely crystalline HfO₂ with an oxide layer of 50% In and 50% Li, at 3.6×10¹⁴ cations/cm²", "family": "thinner and thicker dipole layers between amorphous silica and largely crystalline hafnia", "design": {"dopant": "Li", "codopant": "In", "share": 50, "cations": 4}, "added_cations_1e14_per_cm2": {"In": 1.81, "Li": 1.81}, "method": "Learned potentials made this structure. NEP89 quenched the two films, and PET-MAD relaxed them, and then, with every mass set to 25 u, melted the middle of the stack at 5000 K, held it at 3200 K for 4.5 ps, cooled it to 1400 K in 9 ps and then to 100 K, and relaxed it. r²SCAN at 500 eV (PAW, Γ point, dipole correction) then relaxed it for up to 12 steps, towards 0.12 eV/Å. Atoms tagged 0 stayed where the potentials put them, and those tagged 2 moved as one body. The undoped stacks' and crystalline oxides' values were calculated beforehand in the DFT code, with the same PAW files. A threshold shift is the vacuum step of a blank, which is the same stack with a layer of HfO₂, less this stack's. The blank's layer has as many cations as this one. What HSE06 adds to the blank is taken from a blank with eight. No cell was tested for whether bonds still join the silica to the hafnia.", "check_against_measurements": "At this dose the method failed its check. With La, Al and Y, mean shifts from the blank were 0.165 V off, where predicting no shift gives 0.166, though the three came out in the measured order. From the stack with no layer, which wasn't the check's zero, they were 0.05 V off. The measured values were interpolated or scaled from other doses, and the other elements and quantities are unchecked at this one. No measured shift was compared for In. No measured shift was compared for Li.", "limits": "There is no silicon channel, gate metal or fixed charge, and the layer was put at the interface by hand. The potentials have no explicit long-range electrostatics. PET-MAD's energies favour large dipoles more than r²SCAN's do, so it probably exaggerates differences between layers. The slab's free faces can set its gap. The melt's height is fixed by an assumed volume for each oxide, which the added thickness mostly repeats.", "note": "This is one small glass. Its step scatters from glass to glass by 0.6 to 1.2 V, depending on the layer, so only the mean of many is a prediction. A state's shares are as the DFT code divides it among the atoms, and another division would give other shares.", "zero_of_the_shifts": "The blank only adds HfO₂ to HfO₂, which should shift nothing, yet its vacuum step lies 0.21 ± 0.05 V from that of the stack with no layer, for an unknown cause. So the zero of these shifts is unsure by about that much, and those from the blank were mostly more negative than the measured ones.", "threshold_shift_of_all_cells_V": {"mean": -0.477, "standard_error": 0.083, "cells": 128, "mean_from_the_stack_with_no_layer": -0.264}, "r2SCAN": {"vacuum_step_hafnia_less_silica_eV": 0.16, "slab_gap_eV": 3.264, "highest_filled_state_shares": {"O": 0.95, "Si": 0.0, "Hf": 0.05, "Li": 0.0, "In": 0.0}, "lowest_empty_state_shares": {"O": 0.54, "Si": 0.03, "Hf": 0.14, "Li": 0.0, "In": 0.29}, "threshold_shift_V": -1.951, "largest_force_left_eV_per_angstrom": 0.231, "dopants": {"In": {"effective_coordination_number": 4.35, "oxygen_bond_angstrom": 2.11, "share_of_its_oxygens_on_Si": 0.38, "share_of_its_oxygens_on_Hf": 0.62}, "Li": {"effective_coordination_number": 2.3, "oxygen_bond_angstrom": 1.954, "share_of_its_oxygens_on_Si": 1.0, "share_of_its_oxygens_on_Hf": 0.0}}, "Si_O_Si_bridges": 41, "oxygens_on_one_Si": 14, "O_O_bonds": 0}, "structure_from_the_learned_potentials": {"cell_angstrom": [10.5, 10.5, 28.0], "elements": "O Si O O O O O O O O O O O Si Si Si O O Si Si O O O O Si Si O Si Si O Si O Si O O O O Si O Si Si O O O Si O O O O O Si O O O O O O O Si O Si O Si O O Si Si Si Si O O O O Hf O O O Hf O O O Hf O O Hf O O Hf Hf O O Hf O O O O Hf O O O O Hf Hf O Hf O Hf Hf O Hf O O O Hf O O Hf O O Hf O O O Hf Hf O Hf O O O O Hf Hf O O Hf O O O O O Hf O O O Li O In O Li O In", "tags": "10011000111011110011001000001110011011000111110101101001111000011100110012112122211122112221111112212122222121121222112122112111221221122111222111111111", "positions_angstrom": [[9.875, 7.361, 12.423], [8.002, 7.991, 6.365], [7.133, 3.147, 7.736], [7.981, 6.532, 9.75], [1.176, 6.258, 10.869], [8.863, 3.274, 5.828], [6.727, 7.056, 5.978], [1.797, 2.548, 8.815], [1.898, 0.522, 14.206], [5.828, 9.416, 13.312], [3.09, 7.876, 10.185], [3.029, 1.208, 6.901], [8.279, 9.533, 12.594], [7.312, 9.838, 13.882], [9.644, 3.308, 12.085], [5.358, 0.156, 17.128], [7.755, 9.486, 5.703], [6.931, 1.698, 5.479], [5.002, 4.907, 11.896], [5.125, 0.011, 12.363], [6.109, 5.636, 8.111], [7.339, 0.576, 7.839], [10.383, 2.786, 10.755], [2.779, 5.827, 8.717], [5.842, 5.8, 6.524], [6.678, 1.872, 8.606], [9.803, 2.257, 8.284], [6.895, 0.259, 6.281], [4.355, 8.824, 9.801], [2.131, 1.738, 16.713], [0.335, 6.066, 12.26], [10.271, 7.116, 8.496], [10.006, 3.238, 6.965], [0.346, 9.751, 12.495], [5.408, 3.318, 11.753], [5.298, 10.439, 6.283], [6.021, 5.577, 10.839], [6.715, 2.399, 11.531], [10.113, 4.796, 7.411], [2.876, 5.554, 7.117], [8.895, 7.682, 9.154], [7.266, 2.273, 10.01], [8.03, 2.938, 12.321], [4.381, 9.83, 11.073], [9.56, 8.854, 11.961], [10.242, 2.686, 13.42], [8.03, 8.326, 7.95], [3.555, 5.332, 11.248], [1.516, 6.285, 6.532], [6.881, 10.191, 17.431], [0.561, 10.141, 14.157], [4.183, 9.732, 8.449], [6.348, 0.865, 11.743], [0.881, 2.665, 6.316], [4.234, 6.1, 6.393], [9.283, 8.808, 10.294], [7.326, 0.903, 14.341], [4.223, 1.007, 13.201], [2.668, 6.285, 10.269], [3.01, 3.944, 6.923], [10.464, 6.344, 7.072], [6.355, 4.455, 5.709], [4.367, 0.51, 7.486], [9.742, 4.903, 12.054], [0.472, 0.414, 9.735], [6.38, 6.396, 9.536], [2.219, 2.569, 7.235], [7.271, 3.165, 6.123], [0.414, 1.967, 9.468], [5.643, 7.858, 9.57], [9.401, 7.14, 6.066], [5.075, 1.674, 8.389], [6.958, 6.152, 16.414], [9.118, 10.014, 22.093], [4.266, 10.18, 18.31], [9.289, 9.418, 17.583], [5.618, 8.551, 20.7], [8.544, 4.965, 16.918], [2.118, 0.774, 20.513], [2.118, 3.299, 20.701], [7.368, 0.808, 22.469], [7.594, 8.177, 16.878], [0.7, 8.787, 15.021], [5.319, 1.757, 16.76], [7.367, 7.432, 20.989], [3.866, 6.058, 22.461], [9.202, 2.015, 16.889], [0.556, 3.05, 17.263], [2.118, 10.016, 22.094], [3.869, 8.866, 22.521], [9.116, 0.768, 20.51], [3.545, 8.423, 17.237], [9.332, 6.866, 16.658], [1.344, 5.835, 13.481], [3.584, 3.389, 14.78], [7.288, 7.424, 18.831], [5.648, 3.035, 18.308], [3.868, 0.808, 22.464], [2.118, 8.549, 20.702], [2.107, 7.063, 16.722], [5.618, 6.025, 20.508], [1.735, 5.838, 18.411], [3.868, 2.183, 20.994], [9.118, 3.294, 20.705], [5.618, 4.768, 22.09], [7.365, 3.618, 22.519], [3.866, 7.434, 20.991], [8.826, 2.178, 14.807], [7.367, 8.866, 22.516], [3.461, 1.354, 14.986], [3.762, 7.024, 18.772], [0.369, 3.615, 22.519], [7.154, 4.555, 18.404], [5.619, 10.017, 22.093], [9.119, 8.545, 20.701], [0.365, 6.056, 22.469], [8.796, 0.72, 18.342], [1.829, 9.548, 17.654], [9.121, 6.018, 20.509], [2.434, 0.783, 18.44], [2.112, 6.022, 20.511], [3.868, 3.618, 22.519], [2.084, 4.423, 16.976], [0.317, 8.246, 16.901], [0.367, 7.429, 20.995], [9.856, 0.467, 14.791], [5.787, 6.226, 18.26], [3.827, 2.303, 18.93], [0.368, 8.865, 22.521], [7.367, 6.059, 22.461], [7.506, 3.747, 15.511], [2.117, 4.766, 22.093], [7.367, 2.181, 20.995], [10.446, 4.628, 18.323], [4.365, 10.115, 15.895], [0.368, 2.18, 20.993], [5.618, 3.3, 20.699], [7.692, 8.82, 15.046], [4.879, 4.596, 17.249], [0.404, 1.617, 18.804], [5.62, 0.774, 20.512], [9.118, 4.766, 22.093], [0.366, 0.806, 22.465], [7.3, 1.953, 18.885], [0.551, 7.341, 18.815], [9.264, 10.475, 9.105], [5.189, 5.387, 13.408], [5.552, 4.516, 15.208], [5.429, 7.895, 16.987], [1.536, 10.121, 11.0], [10.188, 3.994, 15.683], [1.834, 4.582, 14.921]]}, "structure_after_r2SCAN": {"cell_angstrom": [10.5, 10.5, 28.0], "elements": "O Si O O O O O O O O O O O Si Si Si O O Si Si O O O O Si Si O Si Si O Si O Si O O O O Si O Si Si O O O Si O O O O O Si O O O O O O O Si O Si O Si O O Si Si Si Si O O O O Hf O O O Hf O O O Hf O O Hf O O Hf Hf O O Hf O O O O Hf O O O O Hf Hf O Hf O Hf Hf O Hf O O O Hf O O Hf O O Hf O O O Hf Hf O Hf O O O O Hf Hf O O Hf O O O O O Hf O O O Li O In O Li O In", "tags": "10011000111011110011001000001110011011000111110101101001111000011100110012112122211122112221111112212122222121121222112122112111221221122111222111111111", "positions_angstrom": [[9.61, 7.098, 12.186], [8.002, 7.991, 6.365], [7.133, 3.147, 7.736], [7.964, 6.529, 9.73], [1.147, 6.189, 10.83], [8.863, 3.274, 5.828], [6.727, 7.056, 5.978], [1.797, 2.548, 8.815], [1.754, -0.001, 14.064], [5.564, 9.149, 13.092], [3.096, 7.803, 10.218], [3.029, 1.208, 6.901], [8.07, 9.235, 12.597], [7.003, 9.415, 13.827], [9.749, 3.087, 12.085], [4.782, -0.419, 16.999], [7.755, 9.486, 5.703], [6.931, 1.698, 5.479], [4.963, 4.838, 11.868], [4.971, -0.069, 12.32], [6.109, 5.636, 8.111], [7.339, 0.576, 7.839], [10.44, 2.336, 10.841], [2.779, 5.827, 8.717], [5.842, 5.8, 6.524], [6.678, 1.872, 8.606], [9.803, 2.257, 8.284], [6.895, 0.259, 6.281], [4.308, 8.806, 9.79], [1.602, 1.254, 16.543], [0.165, 5.875, 12.1], [10.271, 7.116, 8.496], [10.006, 3.238, 6.965], [0.167, 9.483, 12.355], [5.548, 3.292, 11.751], [5.298, 10.439, 6.283], [5.962, 5.612, 10.855], [6.755, 2.255, 11.551], [10.113, 4.796, 7.411], [2.876, 5.554, 7.117], [8.895, 7.682, 9.154], [7.304, 2.178, 10.027], [8.149, 2.558, 12.421], [4.214, 9.894, 10.981], [9.352, 8.641, 11.903], [10.461, 2.81, 13.476], [8.03, 8.326, 7.95], [3.514, 5.174, 11.168], [1.516, 6.285, 6.532], [6.306, 9.639, 17.301], [0.294, 9.869, 14.011], [4.183, 9.732, 8.449], [6.25, 0.767, 11.759], [0.881, 2.665, 6.316], [4.234, 6.1, 6.393], [9.178, 8.834, 10.252], [6.997, 0.435, 14.4], [4.11, 0.887, 13.233], [2.652, 6.218, 10.273], [3.01, 3.944, 6.923], [10.464, 6.344, 7.072], [6.355, 4.455, 5.709], [4.367, 0.51, 7.486], [9.679, 4.642, 11.694], [0.53, 0.239, 9.438], [6.358, 6.407, 9.543], [2.219, 2.569, 7.235], [7.271, 3.165, 6.123], [0.448, 1.815, 9.395], [5.629, 7.877, 9.565], [9.401, 7.14, 6.066], [5.075, 1.674, 8.389], [6.336, 5.625, 16.271], [8.505, 9.424, 21.912], [3.661, 9.626, 18.147], [8.699, 8.869, 17.444], [5.005, 7.961, 20.519], [7.93, 4.479, 16.864], [1.505, 0.184, 20.332], [1.506, 2.709, 20.521], [6.755, 0.218, 22.288], [6.999, 7.64, 16.748], [0.063, 8.547, 14.9], [4.72, 1.193, 16.625], [6.754, 6.842, 20.809], [3.253, 5.468, 22.28], [8.682, 1.373, 16.698], [-0.026, 2.531, 17.096], [1.505, 9.426, 21.914], [3.256, 8.276, 22.34], [8.503, 0.178, 20.33], [2.949, 7.91, 17.023], [8.734, 6.344, 16.513], [1.015, 5.642, 13.422], [3.191, 3.04, 14.656], [6.719, 6.843, 18.662], [5.054, 2.507, 18.183], [3.255, 0.218, 22.284], [1.505, 7.959, 20.522], [1.502, 6.577, 16.505], [5.006, 5.435, 20.327], [1.162, 5.313, 18.198], [3.255, 1.593, 20.813], [8.505, 2.704, 20.524], [5.005, 4.177, 21.909], [6.752, 3.028, 22.339], [3.253, 6.844, 20.811], [8.362, 1.879, 14.711], [6.754, 8.276, 22.336], [3.146, 1.004, 14.962], [3.135, 6.503, 18.588], [-0.244, 3.025, 22.339], [6.529, 4.025, 18.303], [5.006, 9.427, 21.912], [8.506, 7.955, 20.521], [-0.248, 5.466, 22.289], [8.201, 0.163, 18.181], [1.233, 9.015, 17.487], [8.508, 5.428, 20.328], [1.818, 0.248, 18.267], [1.499, 5.432, 20.33], [3.256, 3.027, 22.339], [1.404, 3.949, 16.652], [-0.276, 7.737, 16.712], [-0.246, 6.839, 20.814], [9.674, 0.454, 14.341], [5.145, 5.707, 18.143], [3.23, 1.738, 18.757], [-0.244, 8.275, 22.34], [6.754, 5.469, 22.28], [6.864, 3.216, 15.448], [1.504, 4.176, 21.912], [6.754, 1.591, 20.814], [9.957, 4.038, 18.26], [3.86, 9.556, 15.724], [-0.245, 1.59, 20.813], [5.005, 2.71, 20.518], [7.251, 8.286, 14.91], [4.246, 4.086, 17.18], [-0.172, 1.077, 18.624], [5.008, 0.184, 20.332], [8.505, 4.176, 21.913], [-0.247, 0.216, 22.284], [6.699, 1.404, 18.69], [-0.032, 6.786, 18.609], [9.222, 10.415, 8.975], [4.966, 5.242, 13.397], [5.012, 4.163, 15.124], [4.847, 7.37, 16.861], [1.369, 9.922, 10.895], [9.386, 3.52, 15.677], [1.316, 4.047, 14.593]]}, "run_times": ["melt and quench of 2 cells with the learned potential PET-MAD, 64 runs (152 atoms): 3,425 to 6,943 s each on 4 vCPUs (AMD EPYC, Intel Xeon).", "r²SCAN relaxation, 128 runs (152 atoms): 103 to 882 s each on 16 vCPUs (AMD EPYC, Intel Xeon).", "HSE06 single point, 4 runs (152 atoms): 341 to 690 s each on 16 vCPUs (AMD EPYC, Intel Xeon)."]}